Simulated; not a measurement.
{"formula": "Ag6NbF12", "space_group": "R-3", "property": "magnetic moments under pressure", "method": {"name": "r²SCAN, from cells of slightly less and more volume with the shape and atoms relaxed, at 0 K", "program": "dft", "known_error": "In our tests of r²SCAN on three strongly magnetic metals, the net moment's fall with pressure was within 12% of the measured one in two of them, but three times too small in YFe₂, and in 29 crystals whose d ln m/d ln V was 1 or more, another meta-GGA found no magnetic order in half, and typically differed by a factor of two in the rest."}, "notes": ["The remaining notes are on the crystal's structure and ground state.", "Without a U, r²SCAN can turn an insulating oxide or halide with moments into a metal.", "r²SCAN can give a metal moments that are too large, or that the real one lacks, and can choose the wrong order."], "caution": "The crystal's structure or ground state is in some doubt; see the notes after the results.", "structure": {"cell": {"a": 10.246, "c": 9.938}, "sites": [["Ag", "18f", 0.0298, 0.2395, 0.6383], ["Nb", "3a", 0, 0, 0], ["F", "18f", 0.0146, 0.2304, 0.3933], ["F", "18f", 0.057, 0.1732, 0.8903]], "relaxed_in": "r²SCAN", "starting_structure": "a calculated one from the Alexandria database"}, "values": {"log_moment_slope_with_log_volume": 0.0, "hydrostatic_bulk_modulus_GPa": 44.5}, "ground_state": {"method": "r²SCAN", "program": "dft", "energy_above_hull_meV_per_atom": 39, "magnetic_order": "ferromagnetic", "kind_of_order_is_decided_in_this_method": false}, "notes_on_the_results": {"notes": ["With 2% less and more volume (steps of 0.02 in ln V), and the shape and atoms relaxed, in the same magnetic order, the pressure changes by +0.95 and −0.84 GPa, which is a bulk modulus of 44.5 GPa. Each 1% of volume changes a by 0.29% and c by 0.43%.", "The integral of the spin density's size, which is 0.06 μB per atom, changes by +0.01% when squeezed and by −0.01% when stretched, so d ln m/d ln V is 0.00. The net moment doesn't change.", "The remaining notes are on the crystal's structure and ground state.", "The magnetic order is undecided, since a rougher run with opposed spins, which are slight within the atomic spheres, ended near or below parallel spins and wasn't followed up.", "The ground state's Fermi level lies about 0.2 eV below a gap of about 1.6 eV, with 1 hole between them for every 19 atoms."]}, "run_times": {"this_property": ["r²SCAN relaxation in a fixed cell, 5 runs (19 atoms, 320 k-points, spin-polarised): from 32 s (1 step) to 81 s (6 steps) on 16 vCPUs (AMD EPYC), summing to 4.4 min."]}}